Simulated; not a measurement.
{"formula": "CeErS3", "space_group": "P2_1/m", "property": "effective masses", "method": {"name": "r²SCAN without spin–orbit coupling or phonons, as the bare bands' conductivity masses, averaged over each edge's carriers at 300 K", "program": "Our DFT code and BoltzTraP2 26.3.1", "known_error": "Our tests don't cover masses that fail their checks, or that are from a gap under 0.1 eV."}, "notes": ["Carrier masses, by BoltzTraP2 on our DFT code's bands in r²SCAN without spin–orbit coupling, whose gap is 0.07 eV. They are averaged over the carriers in all of a band edge's valleys at 300 K, with one relaxation time, and over magnetic domains. Below, k is in the reciprocal axes of the conventional cell. The figures in these notes are only a guide, and aren't given as values.", "Values are capped at 50 mₑ. A heavier mass is only rough, and the interpolation's noise can make it far too light.", "The remaining notes are on the crystal's structure and ground state.", "Er is calculated as trivalent, with its 4f electrons held in the core, so their moment and levels are left out. Its PAW file is pslibrary's, regenerated with an added f projector that was set by agreement with VASP.", "r²SCAN leaves the 4f electron of trivalent Ce at the Fermi level, which can make an insulator a metal. A partly filled 4f shell has several states in r²SCAN, and a calculation can end in one that is up to 0.1 eV per atom above the lowest.", "Beside the open 4f shell of trivalent Ce, Eu or Yb, the gap in r²SCAN usually opens at the 4f levels, and was 4 to 8 times too narrow in our tests on five oxides.", "r²SCAN can choose the wrong magnetic order, or give one to a crystal that really has none."], "caution": "Some of these results are doubtful; see the notes after them.", "values": {"electron_mass_mₑ": null, "hole_mass_mₑ": null}, "structure": {"cell": {"a": 11.022, "b": 3.965, "c": 21.53, "beta": 101.28}, "sites": [["Ce", "2e", 0.0901, 0.25, 0.3636], ["Ce", "2e", 0.2001, 0.25, 0.0374], ["Ce", "2e", 0.3084, 0.25, 0.2334], ["Ce", "2e", 0.6972, 0.25, 0.2666], ["Er", "2e", 0.0303, 0.25, 0.8509], ["Er", "2e", 0.1798, 0.25, 0.546], ["Er", "2e", 0.4464, 0.25, 0.9167], ["Er", "2e", 0.5225, 0.25, 0.5875], ["S", "2e", 0.037, 0.25, 0.2295], ["S", "2e", 0.1253, 0.25, 0.6631], ["S", "2e", 0.2545, 0.25, 0.8237], ["S", "2e", 0.3641, 0.25, 0.4646], ["S", "2e", 0.4538, 0.25, 0.1346], ["S", "2e", 0.494, 0.25, 0.7201], ["S", "2e", 0.6436, 0.25, 0.0137], ["S", "2e", 0.6578, 0.25, 0.4016], ["S", "2e", 0.7482, 0.25, 0.6732], ["S", "2e", 0.795, 0.25, 0.8647], ["S", "2e", 0.9142, 0.25, 0.5367], ["S", "2e", 0.9421, 0.25, 0.0564]], "relaxed_in": "r²SCAN", "starting_structure": "a calculated one from the Materials Project"}, "ground_state": {"method": "r²SCAN", "program": "our DFT code", "energy_above_hull_meV_per_atom": 2, "magnetic_order_without_the_4f_moments_of_Er": "ferromagnetic", "kind_of_order_is_decided_in_this_method": false}, "notes_on_the_results": {"notes": ["Electrons, whose edge lies at Γ: 0.43 mₑ along b, 0.87 at 6° from the normal to the bc plane and 0.92 at 6° from c, with a harmonic mean of 0.66. Their density-of-states mass, that of one band with both spins which would hold as many carriers as all their valleys do, is 0.52 mₑ. At the edge's own wavevector, the next band of its spin lies 0.32 eV higher. Among the states within 0.1 eV of the edge, that vertical distance falls to about 0.01 eV. The other spin's edge lies about 0.03 eV higher.", "Holes, whose edge lies at the zone-boundary point k = (0.5, 0, −0.5): 4.40 mₑ along b, 89 at 2° from a and 590 at 2° from the normal to the ab plane, with a harmonic mean of 12.5. Their density-of-states mass, that of one band with both spins which would hold as many carriers as all their valleys do, is 5.03 mₑ. Two bands of one spin meet at the edge, to within 5 meV. The other spin's edge lies about 1.03 eV lower.", "With a gap under 0.1 eV the masses are unsure, since a slight error in the levels could close it, or change a light mass greatly.", "The remaining notes are on the crystal's structure and ground state.", "The magnetic order is undecided, since the lowest states are too close to rank with confidence.", "A distortion to a lower symmetry shifts atoms by up to 0.03 Å, which is averaged out in the structure that is given."]}, "run_times": {"this_property": ["Our DFT code, r²SCAN single point with band energies, 8 runs (40 atoms, 108 k-points, spin-polarised): from 3.6 min (bands at 34 k-points) to 6.4 min (bands at 160 k-points) on 16 vCPUs (AMD EPYC), summing to 42 min.", "BoltzTraP2, band interpolation and Boltzmann transport (40 atoms, 13 bands, 607 irreducible k-points): 19 s on 4 vCPUs (AMD EPYC).", "Together these used 11 vCPU-hours."]}}